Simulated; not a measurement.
{"formula": "CaPdIrO6", "space_group": "P-31c", "property": "band gap", "method": {"name": "HSE06, without phonons or spin–orbit coupling", "program": "dft", "known_error": "In our one test on a magnet of a 4d or 5d metal HSE06's gap was about 2 eV wider than the measured one, and in 44 magnetic insulators of 3d metals it missed by 0.7 eV on average."}, "notes": ["Spin–orbit coupling, which is left out, may change this gap.", "The remaining notes are on the crystal's structure and ground state.", "The magnetic orders were compared without spin–orbit coupling, which is strong on Ir, and can change which is lowest.", "r²SCAN can choose the wrong magnetic order, or give one to a crystal that really has none."], "values": {"band_gap_eV": 1.92, "gap_type": "indirect", "valence_top_at": "M", "conduction_bottom_at": "Γ", "least_direct_gap_eV": 2.02, "least_direct_gap_at": "M", "band_gap_with_spin_orbit_eV": null}, "structure": {"cell": {"a": 5.168, "c": 9.963}, "sites": [["Ca", "2b", 0, 0, 0], ["Pd", "2c", "1/3", "2/3", 0.25], ["Ir", "2d", "2/3", "1/3", 0.25], ["O", "12i", 0.0092, 0.3691, 0.6434]], "relaxed_in": "r²SCAN", "starting_structure": "a calculated one from the Alexandria database"}, "ground_state": {"method": "r²SCAN", "program": "dft", "energy_above_hull_meV_per_atom": 14, "band_gap_eV": 0.79, "band_gap_with_spin_orbit_eV": 0.71, "magnetic_order": "antiferromagnetic"}, "notes_on_the_results": {"notes": ["HSE06 with spin–orbit coupling isn't set up here for magnets. The change that the coupling makes in r²SCAN would leave a gap of 1.84 eV, but what it does to this partly filled shell there needn't hold in HSE06."]}, "run_times": {"this_property": ["HSE06 single point with band energies (18 atoms, 48 k-points, bands at 4 k-points, spin-polarised): 96 s on 16 vCPUs (AMD EPYC)."]}}